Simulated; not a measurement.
{"formula": "LiPb2CeSe4", "space_group": "P2/m", "property": "orbital make-up of the electronic states", "method": {"name": "r²SCAN+rVV10, with Löwdin's projections of the states", "program": "our DFT code", "known_error": "In our tests on 61 crystals, our DFT code and VASP agreed within 0.05 eV on a centre and 1 point on a share nine times in ten, but another choice of orbitals often changes a share by 10 to 60% of itself, and typically moves a centre by 0.1 eV, or by 0.3 for an early metal's d and 0.7 for a metal's p."}, "notes": ["Our DFT code projects the states on free atoms' orbitals, made orthogonal by Löwdin's method, and our own script averages over energy, so counts and shares are approximate.", "A shell's centre is the mean energy of the middle 80% of its filled states, over all its element's atoms, and its marks are the means around their 10% and 90% points. Its count includes its share of the bonds, so a formally empty shell has one too.", "Energies are from the valence-band top, and states are counted down to −12 eV, or −17 for Pb 6s, Pb 6p, Ce 5d and Se 4p. A shell may have gaps between its marks, so its centre is a mean and needn't be a level. Weight in a distant band can pull a mark far out, and the centre too.", "The shares of the highest filled and the lowest empty state are means over any states that are degenerate with them. Those within 0.3 eV can differ, since a flatter band nearby can outweigh that state.", "The rest of the states lies in shells that aren't named, such as most elements' outer s, or in no orbital, as between the atoms. Most metals' empty p shells aren't projected on, so their neighbours' counts and shares take in part of that weight.", "The d shell of Ce is wide enough to take in part of the neighbours' states, so its weight in the filled states can be too high.", "These states are calculated without spin–orbit coupling, which would split Ce 4f, Pb 6p and Se 4p, and could mix or swap the make-up of the band edges.", "The remaining notes are on the crystal's structure and ground state.", "r²SCAN leaves the 4f electron of trivalent Ce at the Fermi level, which can make an insulator a metal. A partly filled 4f shell has several states in r²SCAN, and a calculation can end in one that is up to 0.1 eV per atom above the lowest.", "The ground state leaves out spin–orbit coupling, which may narrow or close its gap.", "r²SCAN+rVV10 can choose the wrong magnetic order, or give one to a crystal that really has none."], "caution": "The crystal's structure or ground state is in some doubt; see the notes after the results.", "values": {"filled_shells": {"Pb 6s": {"electrons_per_atom": 2.0, "centre_eV": -7.79, "lower_mark_eV": -9.7, "upper_mark_eV": -1.8}, "Pb 6p": {"electrons_per_atom": 1.5, "centre_eV": null, "lower_mark_eV": null, "upper_mark_eV": -2.3}, "Ce 5d": {"electrons_per_atom": 1.8, "centre_eV": null, "lower_mark_eV": null, "upper_mark_eV": -1.7}, "Ce 4f": {"electrons_per_atom": 1.3, "centre_eV": -0.19, "lower_mark_eV": -2.1, "upper_mark_eV": 0.0}, "Se 4p": {"electrons_per_atom": 4.7, "centre_eV": -2.75, "lower_mark_eV": -4.6, "upper_mark_eV": -1.4}}, "shares_within_0.3_eV_of_the_valence_band_top_percent": {"Ce 4f": 99}, "shares_within_0.3_eV_of_the_conduction_band_bottom_percent": {"Ce 4f": 87, "Pb 6p": 5, "Ce 5d": 4, "Se 4p": 3, "the rest": 2}, "shares_of_the_highest_filled_state_percent": {"Ce 4f": 100}, "shares_of_the_lowest_empty_state_percent": {"Ce 4f": 75, "Ce 5d": 12, "Pb 6p": 10, "Se 4p": 1, "the rest": 3}}, "structure": {"cell": {"a": 7.219, "b": 4.277, "c": 7.459, "beta": 108.84}, "sites": [["Li", "1a", 0, 0, 0], ["Pb", "1f", 0, 0.5, 0.5], ["Pb", "1g", 0.5, 0, 0.5], ["Ce", "1e", 0.5, 0.5, 0], ["Se", "2m", 0.2487, 0, 0.7658], ["Se", "2n", 0.2436, 0.5, 0.2345]], "relaxed_in": "r²SCAN+rVV10", "starting_structure": "a calculated one from the Alexandria database"}, "ground_state": {"method": "r²SCAN+rVV10", "program": "our DFT code", "energy_above_hull_meV_per_atom": null, "magnetic_order": "antiferromagnetic", "kind_of_order_is_decided_in_this_method": false}, "notes_on_the_results": {"notes": ["Part of Pb 6p lies far down, among the s bands, which pull its lower mark down to −12.3 eV, and can pull its centre too, which comes out at −4.42 eV, so neither is given as a value.", "Part of Ce 5d lies far down, among the s bands, which pull its lower mark down to −12.4 eV, and can pull its centre too, which comes out at −4.03 eV, so neither is given as a value.", "The remaining notes are on the crystal's structure and ground state.", "The magnetic order is undecided, since the lowest states are too close to rank with confidence.", "The gap depends on the order: in r²SCAN+rVV10 and on the same k-points, another state, with a net moment of 1.0 μB per formula unit, has a gap that is 0.09 eV narrower.", "Beside the open 4f shell of trivalent Ce, the gap in r²SCAN+rVV10 usually opens at the 4f levels, and one of this size was typically a third of HSE06's in our tests.", "The f electrons can settle in several states here, and a plain start needn't reach the lowest. So after a first relaxation and search of the magnetic orders, our DFT code searched for it, on coarse settings and with no symmetry imposed. The r²SCAN+rVV10 structure and order were then found again, starting from that search's orbitals. A lower state may still exist, as in a larger cell. The crystal isn't compared with competing phases, since their orbitals weren't searched in that way. The ground state wasn't run with spin–orbit coupling, since such a run can't be started from chosen orbitals here."]}, "run_times": {"this_property": ["Our DFT code, r²SCAN+rVV10 single point with density of states (16 atoms, 4×4×4 k-mesh, 8×8×8 k-mesh for the density of states, spin-polarised): 3.5 min on 16 vCPUs (Intel Xeon)."]}}